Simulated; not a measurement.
{"formula": "PdAl6", "space_group": "Cmcm", "property": "plasma frequency and Fermi velocity", "method": {"name": "r²SCAN", "program": "The DFT code and BoltzTraP2 26.3.1", "known_error": "In our tests on 28 metals, its plasma frequencies missed the measured ones by 13% in the median and were mostly too high, most of all in the magnets Fe and FeSn, at 1.7 and 2.6 times the measured."}, "notes": ["BoltzTraP2 interpolated the bands from 7744 irreducible k-points. The sums over the Fermi surface are at 300 K, without spin–orbit coupling. The plasma frequency is Drude's, unscreened. All electrons are taken to have one mean free path λ, which isn't calculated. Correlations that make electrons heavier are left out."], "values": {"plasma_frequency_eV": 6.53, "rms_fermi_velocity_1e5_m_per_s": 8.31, "resistivity_times_mean_free_path_1e-16_ohm_m2": 10.3, "lowest_plasma_frequency_eV": 5.35, "highest_plasma_frequency_eV": 7.12, "resistivity_times_mean_free_path_along_best_axis_1e-16_ohm_m2": 8.87, "resistivity_times_mean_free_path_along_worst_axis_1e-16_ohm_m2": 14.4}, "structure": {"cell": {"a": 7.692, "b": 6.399, "c": 9.138}, "sites": [["Pd", "4c", 0, 0.0234, 0.25], ["Al", "8e", 0.1885, 0, 0], ["Al", "8f", 0, 0.3624, 0.1035], ["Al", "8g", 0.1823, 0.6902, 0.25]], "relaxed_in": "r²SCAN", "starting_structure": "a calculated one from the Alexandria database"}, "ground_state": {"method": "r²SCAN", "program": "dft", "energy_above_hull_meV_per_atom": 105, "magnetic_order": "none"}, "notes_on_the_results": {"notes": ["The plasma frequency is 7.12 eV along c, 6.99 along a and 5.35 along b, with a root mean square of 6.53. On their own k-mesh, these sums have 0.38 states per eV and atom at the Fermi level.", "The resistivity times λ is 8.87 × 10⁻¹⁶ Ω m² along c, 9.11 along a and 14.4 along b, with a harmonic mean of 10.3."]}, "run_times": {"this_property": ["r²SCAN single point with band energies, 17 runs (14 atoms, 216 k-points): from 7 s (bands at 75 k-points) to 56 s (bands at 1,290 k-points) on 16 vCPUs, summing to 4.8 min.", "BoltzTraP2, band interpolation and Boltzmann transport, 5 runs (14 atoms): from 11 s (8 bands, 75 irreducible k-points) to 71 s (10 bands, 2,816 irreducible k-points) on 4 vCPUs (Intel Xeon), summing to 2.2 min.", "BoltzTraP2, band interpolation and Boltzmann transport (14 atoms, 10 bands, 7,744 irreducible k-points): 3.7 min on 32 vCPUs (Intel Xeon).", "Together these used 3.4 vCPU-hours."]}}